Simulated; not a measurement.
{"formula": "MgMn2Pd5", "space_group": "I4/mmm", "property": "magnetic moments under pressure", "method": {"name": "r²SCAN, from cells of slightly less and more volume with the shape and atoms relaxed, at 0 K", "program": "dft", "known_error": "In our tests of r²SCAN on three strongly magnetic metals, the net moment's fall with pressure was within 12% of the measured one in two of them, but three times too small in YFe₂, and in 29 crystals whose d ln m/d ln V was 1 or more, another meta-GGA found no magnetic order in half, and typically differed by a factor of two in the rest."}, "notes": ["The remaining notes are on the crystal's structure and ground state.", "r²SCAN can give a metal moments that are too large, or that the real one lacks, and can choose the wrong order."], "values": {"log_moment_slope_with_log_volume": 0.35, "hydrostatic_bulk_modulus_GPa": 139}, "structure": {"cell": {"a": 4.069, "c": 14.515}, "sites": [["Mg", "2a", 0, 0, 0], ["Mn", "4e", 0, 0, 0.2494], ["Pd", "2b", 0, 0, 0.5], ["Pd", "8g", 0, 0.5, 0.1312]], "relaxed_in": "r²SCAN", "starting_structure": "a calculated one from the Alexandria database"}, "ground_state": {"method": "r²SCAN", "program": "dft", "energy_above_hull_meV_per_atom": 7, "magnetic_order": "antiferromagnetic"}, "notes_on_the_results": {"notes": ["With 2% less and more volume (steps of 0.02 in ln V), and the shape and atoms relaxed, in the same magnetic order, the pressure changes by +2.93 and −2.65 GPa, which is a bulk modulus of 139 GPa. Each 1% of volume changes a by 0.38% and c by 0.24%.", "The integral of the spin density's size, which is 1.12 μB per atom, changes by −0.71% when squeezed and by +0.68% when stretched, so d ln m/d ln V is 0.35."]}, "run_times": {"this_property": ["r²SCAN relaxation in a fixed cell, 5 runs (8 atoms, 800 k-points, spin-polarised): from 23 s (2 steps) to 76 s (3 steps) on 16 vCPUs (Intel Xeon), summing to 3.7 min."]}}